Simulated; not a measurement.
{"formula": "Lu3ScO6", "space_group": "R-3", "property": "Seebeck coefficient against doping and temperature", "of": {"carriers": "holes"}, "method": {"name": "Boltzmann equation at a constant relaxation time, on HSE06's bands with spin–orbit coupling", "program": "The DFT code and BoltzTraP2 26.3.1", "known_error": "In our only tests with gaps over 1 eV in r²SCAN, on three oxides and TiCoSb, whose gaps reach 2.2 eV, it fell short of all 14 measured coefficients, typically by a third. Our tests had bands that were fitted to HSE06's levels at fewer k-points."}, "notes": ["Each mass is that of one parabolic band with as many holes and the same conductivity or Seebeck coefficient.", "The values without an axis are for grains of all orientations side by side.", "While one sign of carrier conducts, the coefficient depends on how the relaxation time changes with energy, and not on its length. The second set of values has scattering in proportion to the density of states, which in doped crystals missed measurements by more, nearly always falling short, and sometimes had the wrong sign.", "Doping only moves the Fermi level in the static crystal's bands, which is crude at 10²¹ per cm³. Phonon drag and polarons are left out, and whether the crystal can be so doped or so heated isn't calculated.", "The remaining notes are on the crystal's structure and ground state.", "The gap in r²SCAN is typically 20 to 30% too narrow, by our tests."], "caution": "Some of these results are doubtful; see the notes after them.", "values": {"net_doping_per_cm3": [1e+18, 1e+19, 1e+20, 1e+21], "seebeck_coefficient_microvolt_per_K": {"300 K": [726, 528, 334, 161], "600 K": [818, 620, 422, 228], "900 K": [860, 662, 464, 267]}, "seebeck_coefficient_with_scattering_by_density_of_states_microvolt_per_K": {"300 K": [602, 405, 216, 68], "600 K": [740, 542, 346, 163], "900 K": [808, 610, 412, 221]}, "seebeck_coefficient_by_axis_microvolt_per_K": {"a": {"300 K": [723, 525, 332, 161], "600 K": [820, 621, 423, 230], "900 K": [858, 660, 462, 264]}, "c": {"300 K": [734, 536, 341, 161], "600 K": [815, 616, 418, 223], "900 K": [865, 667, 469, 273]}}, "conductivity_over_relaxation_time_1e18_per_ohm_m_s": {"300 K": [0.0058, 0.057, 0.56, 4.7], "600 K": [0.0034, 0.034, 0.33, 3.1], "900 K": [0.0025, 0.025, 0.25, 2.3]}, "conductivity_over_relaxation_time_by_axis_1e18_per_ohm_m_s": {"a": {"300 K": [0.0064, 0.064, 0.62, 5.1], "600 K": [0.0037, 0.037, 0.37, 3.4], "900 K": [0.0028, 0.028, 0.28, 2.6]}, "c": {"300 K": [0.0045, 0.044, 0.44, 3.8], "600 K": [0.0026, 0.026, 0.26, 2.4], "900 K": [0.0019, 0.019, 0.19, 1.8]}}, "fermi_level_below_the_valence_band_top_eV": {"300 K": [-0.14, -0.08, -0.02, 0.05], "600 K": [-0.37, -0.25, -0.13, -0.01], "900 K": [-0.62, -0.44, -0.26, -0.08]}, "conductivity_mass_in_electron_masses": {"300 K": [4.9, 4.9, 5.0, 6.0], "600 K": [8.4, 8.4, 8.5, 9.2], "900 K": [11, 11, 11, 12]}, "seebeck_mass_in_electron_masses": {"300 K": [6.1, 6.1, 6.2, 6.8], "600 K": [6.2, 6.2, 6.2, 6.1], "900 K": [5.7, 5.7, 5.7, 5.6]}, "highest_power_factor_over_relaxation_time_1e10_W_per_m_K2_s": {"300 K": 12, "600 K": 16, "900 K": 17}, "doping_at_that_power_factor_per_cm3": {"300 K": 1e+21, "600 K": 1e+21, "900 K": 1e+21}, "seebeck_coefficient_at_that_power_factor_microvolt_per_K": {"300 K": 164, "600 K": 228, "900 K": 267}, "gap_of_these_bands_eV": 5.92}, "structure": {"cell": {"a": 9.266, "c": 10.786}, "sites": [["Lu", "18f", 0.0411, 0.2666, 0.2062], ["Sc", "3a", 0, 0, 0], ["Sc", "3b", 0, 0, 0.5], ["O", "18f", 0.0258, 0.2112, 0.4024], ["O", "18f", 0.0279, 0.1865, 0.8771]], "relaxed_in": "r²SCAN", "starting_structure": "a guess, made by putting other elements into another crystal's structure, and relaxing or resizing it with learned potentials"}, "ground_state": {"method": "r²SCAN", "program": "dft", "energy_above_hull_meV_per_atom": 0, "magnetic_order": "none"}, "notes_on_the_results": {"notes": ["HSE06's levels were calculated at every k-point. A rough fit to them, from r²SCAN's bands, served only to choose the first of those k-points.", "The bands have a gap of 5.92 eV, against a gap of 4.61 eV in r²SCAN with spin–orbit coupling.", "Within 0.3 eV of their top, the valence bands have maxima at Γ (one valley), at Γ (one valley, 0.03 eV lower), at the zone-boundary point k = (0, 1, 0.5) (one valley, 0.21 eV lower), at the zone-boundary point k = (0, 1, 0.5) (one valley, shared by 2 bands, 0.24 eV lower) and further off at other points. Here k is in the reciprocal axes of the conventional cell. Valleys with a barrier of under 15 meV between them count as one. Where two bands cross, the interpolation can make the crossing look like a valley.", "The sums count the calculated bands' states within 1.2 eV of the band edges, with BoltzTraP2's limit on the Fermi function's argument (fd._FD_XMAX) set to 60. For the second set, our script finds the mean squared velocity at each energy in bins of 0.005 meV, on up to eight randomly shifted k-meshes.", "BoltzTraP2 interpolated the bands from 70 k-points that symmetry leaves distinct, and misses further points near the edges by about 2 meV. As a check, the sums were repeated with those further points in the interpolation, with other random shifts. That changes the given tables of Seebeck coefficients and conductivities by 3% or less, with a coefficient's size taken as at least 86 μV/K and at most 500.", "The highest power factor is sought among the dopings of 10¹⁷ to 10²¹ per cm³ that give the coefficient the carriers' own sign, and leave the Fermi level within 0.5 eV of the gap. At 600 and 900 K it is still rising at one of those limits."]}, "run_times": {"this_property": ["r²SCAN+SOC single point with band energies, 5 runs (20 atoms, 54 k-points): from 15 s (bands at 3 k-points) to 39 s (bands at 43 k-points) on 16 vCPUs (AMD EPYC), summing to 2.0 min.", "Gaussian-process model of a hybrid's correction to the bands, 4 runs: 1 to 2 s each on 4 vCPUs (Intel Xeon), summing to 6 s.", "HSE06+SOC single point with band energies, 7 runs (20 atoms, 3×3×3 k-mesh, bands at 6 k-points, light settings): 91 s to 2.4 min each on 32 vCPUs (AMD EPYC), summing to 15 min.", "HSE06+SOC single point with band energies, 5 runs (20 atoms, 3×3×3 k-mesh, bands at 18 k-points, light settings): 6.9 to 11 min each on 32 vCPUs (Intel Xeon), summing to 43 min.", "BoltzTraP2, band interpolation and Boltzmann transport, 2 runs (20 atoms, 18 bands): 35 s (70 irreducible k-points) and 36 s (90 irreducible k-points) on 4 vCPUs (Intel Xeon).", "BoltzTraP2, band interpolation and search for valleys (20 atoms, 18 bands, 70 irreducible k-points): 4 s on 4 vCPUs (Intel Xeon).", "Together these used 32 vCPU-hours."]}}